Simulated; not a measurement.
{"property": "charge levels of a point defect", "host": "hafnon, HfSiO₄", "formula": "HfSiO4", "space_group": "I4_1/amd", "defect": "Al on a site of Si", "symbol": "Al_Si", "method": "The defects' values and the gaps are calculated by DFT, and not measured. The main ones are the hybrid HSE06's, with PBE0's and r²SCAN's beside them where those were obtained. The program is the DFT code, a plane-wave PAW code, at 420 eV, with one mean-value k-point in each supercell. In every functional the cell is held at r²SCAN's lattice, and the host's sites and the distances between them are r²SCAN's. At each charge r²SCAN relaxed many starts in the small cell (sites, bonds made or broken, spins and random moves), and the best of those in the main cell. HSE06 then relaxed the best few at the charges that might be stable, with further starts where a carrier might settle on one atom. PBE0, whose gap is wider, relaxed HSE06's lowest states again. Charged cells have Kumagai and Oba's correction (Phys. Rev. B 89, 195205), by our own code, with the static permittivity. Band edges are the perfect crystal's in the same functional, a hybrid's from a coarse mesh plus r²SCAN's change to a fine one, and they aren't shifted to the measured gap. As a check of the size, r²SCAN's lowest structures were relaxed again in the large cell. There is no spin–orbit coupling, dispersion term or vibrational energy. Each run's spin is collinear and fixed. Open shells with no net spin were tried only on dangling bonds in a covalent crystal, or where some moments had turned over by themselves. Holes on separate anions were mostly tried only with parallel spins, so their net spin is undecided.", "known_error": "Against 60 measured levels of pairs, most of them in Si and none a deep one in an oxide, this method's HSE06 missed by 0.09 eV on average and by at most 0.42, so close levels or spins may be in the wrong order, and 14 of the 60 came out metastable or at or beyond a band's edge. Against 18 measured binding energies HSE06 missed by 0.21 eV on average and by at most 0.74, nearly always binding too strongly. Other functionals' values weren't checked against measurements. Levels in wide-gap oxides and nitrides are probably less sure, since they move with the share of exact exchange. The large cell moved about 95% of r²SCAN's levels and bindings by 0.09 eV or less, though it tends to move a layered host's further. Searching 61 defects again, with three times the random moves, found a lower state in HSE06 for 5 of them, by 0.2 to 0.5 eV, and at 7 of 183 stable charges.", "definitions": "Each charge has the lowest sites, shape and spin that were found for it, so a level may join states on unlike sites. Levels are thermodynamic. Stable charges, structures and unlabelled values are HSE06's. A level at or just beyond an edge is of a localised state, and may lie inside the real gap, above all where HSE06's is too narrow. Another functional's values are for the same charges, from its own valence band, and may lie outside its own gap. They're left out where no such state was obtained in it, or its lowest isn't counted. A state isn't counted if a carrier has over 30% of its weight spread on the far half of the atoms, so shallow, hydrogen-like levels are missing, and such a donor or acceptor shows as charged across the gap. Nor is one in which the host breaks down at an extreme charge, by joining its anions with more holes than the parts bring or by further atoms leaving their sites, though most that have a milder charge's shape do count, as do most pairs with v_O at +2. Such states weren't searched in full. A state's energy is its cell's less the perfect cell's, with its electrons exchanged at the valence band's top and no reservoir for its atoms. Its nearest atoms are in Å from its middle. An atom's moment is the spin in its share of the cell, which can be a neighbour's dangling bond's. A small v is a vacancy.", "notes_with_values_in_HSE06_unless_they_name_another_method": ["Some of these results are doubtful; see the notes after them."], "band_gap_eV": {"HSE06": 7.24, "PBE0": 8.02, "r2SCAN": 6.0}, "stable_charges_in_HSE06": [1, 0, -1], "charge_transition_levels": [{"transition": "(+1/0)", "above_valence_band_eV": {"HSE06": 0.19, "PBE0": 0.58}, "below_conduction_band_in_HSE06_eV": 7.05}, {"transition": "(0/-1)", "above_valence_band_eV": {"HSE06": 0.64, "PBE0": 1.03, "r2SCAN": 0.15, "r2SCAN_in_the_large_cell": 0.17}, "below_conduction_band_in_HSE06_eV": 6.6}], "states": [{"method": "HSE06", "charge": 2, "stable_for_fermi_levels_eV": null, "net_spin_μB": 3, "structure": "One Al lies 0.36 Å from a 4-fold site of Si, with 5 O at 1.67 to 2.11 Å. Of the host's other atoms, these have drawn apart: O–Hf from 2.26 to 3.32 Å. Its largest moments, in μB, are 0.91 on O, 0.76 on O, 0.76 on O and 0.32 on O.", "energy_eV": {"HSE06": 101.732}, "of_which_Kumagai_Oba_correction_eV": 0.49}, {"method": "HSE06", "charge": 1, "stable_for_fermi_levels_eV": [0.0, 0.19], "net_spin_μB": 2, "structure": "One Al lies on a 4-fold site of Si, with 4 O at 1.67 to 1.79 Å. Its largest moments, in μB, are 0.84 on O and 0.83 on O.", "energy_eV": {"HSE06": 101.66}, "of_which_Kumagai_Oba_correction_eV": 0.121, "nearest_atoms": ["Al 0.00 0.00 0.00", "O 0.14 1.12 1.24", "O -1.13 -0.16 -1.23", "O 1.40 -0.13 -1.10", "O 0.14 -1.42 1.09"], "next_state_found": {"method": "HSE06", "higher_by_eV": {"HSE06": 0.04}, "net_spin_μB": 2, "structure": "One Al lies on a 4-fold site of Si, with 4 O at 1.68 to 1.77 Å. Its largest moments, in μB, are 0.75 on O, 0.73 on O and 0.33 on O."}}, {"method": "HSE06", "charge": 0, "stable_for_fermi_levels_eV": [0.19, 0.64], "net_spin_μB": 1, "structure": "One Al lies on a 4-fold site of Si, with 4 O at 1.70 to 1.81 Å. Its largest moments, in μB, are 0.84 on O.", "energy_eV": {"HSE06": 101.852}, "of_which_Kumagai_Oba_correction_eV": 0, "nearest_atoms": ["Al 0.00 0.00 0.00", "O 0.00 1.11 1.29", "O -1.27 -0.14 -1.12", "O 1.26 -0.14 -1.13", "O 0.00 -1.40 1.15", "Hf 0.00 -0.16 -2.93"]}, {"method": "HSE06", "charge": -1, "stable_for_fermi_levels_eV": [0.64, 7.24], "net_spin_μB": 0, "structure": "One Al lies on a 4-fold site of Si, with 4 O at 1.72 Å.", "energy_eV": {"HSE06": 102.492}, "of_which_Kumagai_Oba_correction_eV": 0.145, "nearest_atoms": ["Al 0.00 0.00 0.00", "O -1.25 0.00 -1.18", "O 0.00 1.25 1.18", "O 1.25 0.00 -1.18", "O 0.00 -1.25 1.18"]}, {"method": "HSE06", "charge": -2, "stable_for_fermi_levels_eV": null, "net_spin_μB": 1, "structure": "One Al lies on a 4-fold site of Si, with 4 O at 1.72 to 1.73 Å. Its largest moments, in μB, are 0.62 on Hf.", "energy_eV": {"HSE06": 109.938}, "of_which_Kumagai_Oba_correction_eV": 0.517}, {"method": "HSE06", "charge": -3, "stable_for_fermi_levels_eV": null, "net_spin_μB": 0, "structure": "One Al lies on a 4-fold site of Si, with 4 O at 1.78 to 1.84 Å and 1 Si at 2.40 Å. Of the host's other atoms, these have drawn apart: Si–O from 1.62 to 2.73 Å.", "energy_eV": {"HSE06": 117.25}, "of_which_Kumagai_Oba_correction_eV": 1.171}], "search": {"charges_tried": [-5, -4, -3, -2, -1, 0, 1, 2], "r2SCAN_relaxations_in_the_small_cell": 436, "r2SCAN_relaxations_in_the_main_cell": 29, "HSE06_relaxations": 21}, "host_crystal": {"lattice": "relaxed in r²SCAN", "primitive_cell_Å": ["3.2908 3.2908 2.9857", "-3.2908 -3.2908 2.9857", "3.2908 -3.2908 -2.9857"], "atoms_Å": ["Hf 0.0000 -1.6454 0.7464", "Hf 3.2908 -1.6454 2.2393", "Si 3.2908 -1.6454 -0.7464", "Si 0.0000 -1.6454 3.7321", "O 3.2908 -2.8605 -1.8219", "O 0.0000 -0.4302 4.8076", "O 1.2151 -1.6454 2.6566", "O 2.0756 -1.6454 0.3291", "O 0.0000 -3.7210 1.1637", "O 3.2908 0.4302 1.8219", "O -1.2151 -1.6454 2.6566", "O 4.5059 -1.6454 0.3291"], "static_permittivity_in_r2SCAN_xx_yy_zz": [11.6, 11.6, 11.6], "supercells": {"small": {"atoms": 96, "nearest_image_Å": 11.1}, "main": {"atoms": 180, "nearest_image_Å": 13.7, "matrix": [[3, 1, 1], [-1, 0, 2], [-2, -3, -2]], "k_point": [0.23, -0.23, 0.25]}, "large": {"atoms": 360, "nearest_image_Å": 15.9}}}, "notes_on_the_results": {"notes_with_values_in_HSE06_unless_they_name_another_method": ["Al_Si(-5) has a state in which atoms of the host have left their sites to take the further electrons, which isn't counted. It would lie under the more positive charges for a Fermi level above 7.18 eV.", "Al_Si(-4) has a state in which atoms of the host have left their sites to take the further electrons, which isn't counted. It would lie under the more positive charges for a Fermi level above 7.15 eV.", "Al_Si(+2) has a state in which atoms of the host have joined or left their sites to take the further holes, which isn't counted. It would lie under the less positive charges for a Fermi level below 0.84 eV."]}, "run_times": ["search of many r²SCAN relaxations, four at a time, in the small cell, 8 runs (96 atoms): 627 to 3,264 s each on 16 vCPUs (AMD EPYC).", "r²SCAN relaxation, in the main cell, 30 runs: 76 to 498 s each on 8 vCPUs (AMD EPYC).", "HSE06 band edges, in the primitive cell (12 atoms): 20 s on 32 vCPUs (AMD EPYC).", "r²SCAN band edges, in the primitive cell, 2 runs (12 atoms): 6 to 15 s each on 32 vCPUs (AMD EPYC).", "HSE06 relaxation, in the main cell, 22 runs: 7 to 39 s each on one H100.", "r²SCAN relaxation, in the large cell, 4 runs: 5 to 12 s each on one H100.", "PBE0 relaxation, in the main cell, 7 runs: 6 to 21 s each on one H100.", "PBE0 band edges, in the primitive cell (12 atoms): 15 s on 32 vCPUs (AMD EPYC)."]}